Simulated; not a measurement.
{"formula": "KIn2TaCl8", "space_group": "P-1", "property": "spin–orbit splittings at the band edges", "method": {"name": "r²SCAN with spin–orbit coupling", "program": "dft", "known_error": "In our tests on 11 semiconductors with no atom heavier than tellurium, r²SCAN's split-off energies were typically 5% under the measured ones (in Carrier and Wei, arXiv:cond-mat/0403409), while its gaps are usually too narrow, and its spin splittings have had only one test against measurement (Sakano et al., arXiv:1205.3005)."}, "notes": ["The bands, and so the gap, were made self-consistent with spin–orbit coupling, with no atom moved.", "The crystal has an inversion, which with time reversal keeps every level twofold, so no band's spins are split.", "Coordinates of k are in the reciprocal axes of the conventional cell."], "caution": "The crystal's structure or ground state is in some doubt; see the notes after the results.", "structure": {"cell": {"a": 6.384, "b": 6.963, "c": 8.395, "alpha": 76.02, "beta": 80.62, "gamma": 75.72}, "sites": [["K", "1a", 0, 0, 0], ["In", "2i", 0.4308, 0.4457, 0.2627], ["Ta", "1b", 0, 0, 0.5], ["Cl", "2i", -0.0651, 0.2731, 0.2655], ["Cl", "2i", 0.0876, 0.2263, 0.6358], ["Cl", "2i", 0.3608, 0.9116, 0.3909], ["Cl", "2i", 0.4896, 0.7536, -0.0053]], "relaxed_in": "r²SCAN+rVV10", "starting_structure": "a calculated one from the Alexandria database"}, "values": {"r²SCAN_gap_without_the_coupling_eV": 0.93, "r²SCAN_gap_with_the_coupling_eV": 0.84, "valence_top_at": "zone-boundary point k = (0.5, 0.5, 0)", "conduction_bottom_at": "Γ", "valence_spin_splitting_meV": 0, "valence_spin_splitting_coefficient_α_eV_Å": 0, "conduction_spin_splitting_meV": 0, "conduction_spin_splitting_coefficient_α_eV_Å": 0}, "ground_state": {"method": "r²SCAN+rVV10", "program": "dft", "energy_above_hull_meV_per_atom": 70, "magnetic_order": "none"}, "notes_on_the_results": {"notes": ["Without the coupling, the conduction edge at Γ has three levels within 324 meV. With it, the second pair of levels there lies 156 meV higher than the first, and the third 536 meV higher. The closest fit to one threefold level has a split-off energy of 369 meV, with the reverse of the coupling's sign in p orbitals. That doesn't count as a value, since levels so far apart may be unrelated, and fit by chance.", "Without the coupling, the valence edge isn't a threefold level that lies clear of the other bands, so it gets no split-off energy.", "The remaining notes are on the crystal's structure and ground state.", "The crystal's relaxation moved far from the starting structure.", "At its size, the gap in r²SCAN+rVV10 is typically 20 to 40% too narrow, by our tests, and can be under half the real one."]}, "run_times": {"this_property": ["r²SCAN single point (12 atoms, 32 k-points): 23 s on 4 vCPUs (Intel Xeon).", "r²SCAN single point (12 atoms, 120 k-points): 12 s on 16 vCPUs (Intel Xeon).", "r²SCAN single point with band energies, 2 runs (12 atoms, 75 k-points): 12 s (bands at 14 k-points) and 24 s (bands at 203 k-points) on 16 vCPUs (Intel Xeon).", "r²SCAN+SOC single point with band energies (12 atoms, 48 k-points, with a search for the band edges over many further k-points): 32 s on 16 vCPUs (Intel Xeon).", "Together these used 23 vCPU-minutes."]}}